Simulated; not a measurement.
{"formula": "WCr2Al", "space_group": "Imm2", "property": "Bader charges", "method": {"name": "r²SCAN, with Bader's analysis of the density", "program": "our DFT code", "known_error": "In our tests on over 100 crystals, our DFT code's and VASP's mean charges of an element differed by 0.01 e in the median, and by about 0.3 e at most, in perchlorates, where our DFT code's match a calculation with all the electrons."}, "notes": ["Sites are numbered by element in the order of the structure's list, and are given only where an element's atoms differ by 0.05 e or more.", "A Bader charge is not an oxidation state: in a salt it's usually smaller, and in an alloy it also counts how the atoms share the space.", "Our own script averages the atoms' charges, and gives any maximum of the density on a bond between two like atoms of a non-metal or metalloid to those atoms.", "Electrons between the atoms, as in an electride, count as an atom's unless the density has a maximum there.", "The values leave out spin–orbit coupling.", "The remaining notes are on the crystal's structure and ground state.", "r²SCAN puts the magnetic metals Cr, Fe and Co too low in energy beside many of their compounds, so one that has been made can seem unstable, most of all where that element is among its competing phases.", "The magnetic orders were compared without spin–orbit coupling, which is strong on W, and can change which is lowest.", "r²SCAN can give a metal moments that are too large, or that the real one lacks, and can choose the wrong order."], "values": {"mean_charges_e": {"W": -1.17, "Cr": 0.05, "Al": 1.07}, "charges_of_unlike_sites_e": {"Cr1": 0.11, "Cr2": -0.02}, "mean_basin_volumes_Å3": {"W": 20.8, "Cr": 12.7, "Al": 9.1}}, "structure": {"cell": {"a": 3.085, "b": 4.219, "c": 8.476}, "sites": [["W", "2a", 0, 0, 0], ["Cr", "2a", 0, 0, 0.4823], ["Cr", "2b", 0, 0.5, 0.7399], ["Al", "2b", 0, 0.5, 0.2364]], "relaxed_in": "r²SCAN", "starting_structure": "a calculated one from the Alexandria database"}, "ground_state": {"method": "r²SCAN", "program": "our DFT code", "energy_above_hull_meV_per_atom": 110, "magnetic_order": "antiferromagnetic"}, "notes_on_the_results": {"notes": ["The remaining notes are on the crystal's structure and ground state.", "Another structure of this formula, one built by analogy with a form of Mn₂WAl, in space group Fm-3m, lies 48 meV per atom below the crystal."]}, "run_times": {"this_property": ["Our DFT code, r²SCAN single point with Bader charges (8 atoms, 800 k-points, spin-polarised): 59 s on 16 vCPUs (Intel Xeon)."]}}